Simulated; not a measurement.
{"formula": "RbBO2", "space_group": "R-3c", "property": "effective masses", "method": {"name": "r²SCAN without spin–orbit coupling or phonons, as the bare bands' conductivity masses, averaged over each edge's carriers at 300 K", "program": "The DFT code and BoltzTraP2 26.3.1", "known_error": "We have no test on bands as narrow as its holes', whose masses depend strongly on the functional, and whose real carriers often hop as small polarons, while in our tests the electrons' masses of 12 semiconductors were 8% off HSE06's."}, "notes": ["A carrier's mass is the harmonic mean over directions.", "The distance to the next band is the least at one k-point, among the states within 0.1 eV of the edge.", "A density-of-states mass gives the effective density of states at 300 K, and can lie under the conductivity mass where a band isn't parabolic.", "The remaining notes are on the crystal's structure and ground state.", "The gap in r²SCAN is typically 20 to 30% too narrow, by our tests."], "values": {"electron_mass_mₑ": 0.54, "electron_masses_by_direction_mₑ": {"in the ab plane": 0.64, "along c": 0.41}, "electron_density_of_states_mass_mₑ": 0.55, "effective_density_of_conduction_states_at_300_K_per_cm3": 1e+19, "conduction_bottom_at": "Γ", "distance_to_the_next_conduction_band_eV": 2.19, "hole_mass_mₑ": 9.1, "hole_masses_by_direction_mₑ": {"in the ab plane": 6.8, "along c": 27}, "hole_density_of_states_mass_mₑ": 7.5, "effective_density_of_valence_states_at_300_K_per_cm3": 5.2e+20, "valence_top_at": "Γ", "distance_to_the_next_valence_band_eV": 0.0}, "structure": {"cell": {"a": 13.178, "c": 7.719}, "sites": [["Rb", "18e", 0.4388, 0, 0.25], ["B", "18e", 0.1097, 0, 0.25], ["O", "18e", 0.2096, 0, 0.25], ["O", "18e", 0.8952, 0, 0.25]], "relaxed_in": "r²SCAN", "starting_structure": "a measured one from the Crystallography Open Database"}, "ground_state": {"method": "r²SCAN", "program": "dft", "energy_above_hull_meV_per_atom": 0, "magnetic_order": "none"}, "run_times": {"this_property": ["r²SCAN single point with band energies, 5 runs (24 atoms, 3×3×3 k-mesh): from 5 s (bands at 26 k-points) to 25 s (bands at 320 k-points) on 16 vCPUs (AMD EPYC), summing to 73 s.", "BoltzTraP2, band interpolation and Boltzmann transport (24 atoms, 3 bands, 195 irreducible k-points): 3 s on 4 vCPUs (Intel Xeon).", "Together these used 20 vCPU-minutes."]}}